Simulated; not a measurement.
{"film": "Rh", "face": "Rh(100)", "precursor": "Rh(hfac)(CO)2", "co_reactants": ["HCOOH"], "abbreviations": {"Hhfac": "hexafluoroacetylacetone (enol), C5H2O2F6", "hfac": "hexafluoroacetylacetonate, C5HO2F6"}, "about": "A calculated cycle of thermal atomic layer deposition (ALD), in growth on one face of the film itself, so it says nothing of nucleation on another material. Its values are calculated, and use a measurement only where they say so. The precursor and the process may never have been tried, and volatility wasn't calculated. * marks an adsorbed species, (g) a gas and (s) a solid. Formulas show which atoms are joined, and no multiple bonds.", "caveat": "In rev-vdW-DF2's tests of this slab with Cl, CO and an adatom, a finer k-mesh than the energies' moved an energy of adsorption by up to 0.01 eV (0.6%), a wider cell (where the site was the same) by 0.007 eV (0.4%), and more held layers by 0.02 eV (1.1%), where the percentages are of those energies' mean size.", "series": ["Thermal ALD on Rh(100) with HCOOH, in which the metal's precursor changes", "Thermal ALD on Rh(100) from Rh(hfac)(CO)2, in which the co-reactant changes", "Thermal ALD from Rh(hfac)(CO)2 and HCOOH, in which the film or its face changes"], "conditions": "Rh(hfac)(CO)2 at 10 Pa for 2 s, then HCOOH at 100 Pa for 10 s, each followed by 5 s in vacuum.", "method": {"slab": "The slab was cut from the crystal at rev-vdW-DF2's lattice (a = 3.811 Å), and is 7.6 Å thick, with its lowest 60% of atoms held. In rev-vdW-DF2 its surface energy is 14% above that of the lowest face that was tried, (111).", "dft": "Plane-wave PAW DFT in our DFT code. Each adsorbed fragment and each step was calculated alone on a slab about 11 to 14 Å wide. Learned potentials proposed poses and paths, and rev-vdW-DF2 gave the structures and the adsorbates' harmonic vibrations. r²SCAN+rVV10, optB88-vdW and RPBE are single points on those. optB88-vdW is close kin to rev-vdW-DF2, so their agreement shows little. RPBE has no dispersion, and can leave a molecule unbound on those structures, which acts as a false barrier to its landing, so its kinetics means little for bulky precursors.", "network": "The steps were listed by rule: the loss of each ligand, the scissions of small fragments, chosen transfers of H and of ligands, and the ways to volatile products. A step outside that list may be faster. A metal complex or silane that any of our cycles doses is taken only in the pose in which it lands, even where a step makes it on the face. Some have a form that is lower by 0.2 to about 2 eV, so such a step can be far too slow. A larger ligand breaks down only by the one or two routes that a rough search with the learned potential PET-MAD found easiest, and takes H in one order. That choice matters: for one Ru precursor, adding other cycles' carbon fragments cut the growth 7 to 600 times, and the precursor's own deposition thousands of times.", "rates": "Harmonic transition-state theory, on the adsorbates' own modes less a saddle's lowest, with those under 50 cm⁻¹ raised to that, and ideal gases with their full entropy. There's no tunnelling, and equivalent paths count once. Diffusion and a molecule's landing in its adsorbed state are assumed to have no barrier. An atom joins or leaves a solid, with no barrier, as a bare adatom. On a flat face a lone one usually lies well above the solid, so the last ligand may leave more easily at a real step or island. A metal atom can also do so with one of the face's O, as at a kink, and in a further run with one halogen. Either can give etching, which may or may not be real. Where DFT's layers of a compound film's own elements, or of Al or Zn, gather into islands, atoms also pass straight between those and the solids, which can speed etching as well as growth, though a step's values are a lone adatom's. Other atoms first have to leave theirs.", "simulation": "Our own mean-field rate equations, with 15 sites a nm² and nothing fitted to measurements, ran from the clean face for up to 100 cycles. Residues can go on building up for thousands, so even a growth that isn't marked as still changing may later fall, or stop. By-products never return, one with a metal, Si or B but no C or H leaves no faster than its vapour pressure in that functional allows (where it isn't also a reactant, and the calculated solids and 100 Pa of O2 can make it up; RPBE's is often many powers of ten above the others', and can give false etching), and the face keeps its structure. In a cycle, residues stay on top and block the face, and a solid that their chemical potentials favour is only noted. The precursor was also run by itself, on the steps that all its cycles on this face share, and once more with its metal's carbides, nitrides, oxides and phosphides free to grow and one atomic layer of the film within reach. Any carbon of its own can also become graphite, with no barrier, in a third such run, and in no other. In those three its own O, and its N except on a nitride, are crowded as its other fragments are. No other solid has a surface of its own, so the model can miss the growth of an oxide that ends a real window. The cycles ended sooner only where they repeated exactly, or were very slow to integrate. Any others are marked as still changing if their deposit varied by over 5% plus 0.005 atoms a nm² in the last 30, unless they swing. A swing's mean can depend on the time steps. Bare foreign adatoms that are under 1e-20 a site name no solid, unless the face also holds islands of them, or bare carbon chains.", "crowding": "A fragment's binding weakens as in DFT's layers of it, or of one with the same two or more atoms other than H, and steeply beyond the densest, which a small cell can make too sharp for a large ligand. Any other, and NH3, is raised by the layer's spreading pressure times its van der Waals footprint, and if it's volatile by at most its binding. Any attraction in DFT's layers is left out, unless single atoms gather into islands. A gas with a calculated vapour pressure counts as volatile above 1e-4 Pa, a sharp switch that can itself start or stop the growth. Only this cycle's own layers lend their curves, so another cycle on this face may crowd the same fragment differently. A molecule that may lie on top of the layer takes almost no room, so one that evaporates slowly can pile up past a layer. A metal complex's saddle is raised as its reactants are, and any other by the mean of its two sides. There are no hydrogen bonds between unlike species, so NH3 and H2O are hindered too much. In 5678 of our rev-vdW-DF2 calculations of a fragment or a saddle in a layer of another, made after this rule was chosen, the mean rise was 0.52 eV, and 0.80 eV by this rule, whose mean error was 0.50 eV (77% of the rises' mean size). 40% of those layers were of O, CO, Cl or F, and 75% on pure metals. A full layer can jam, since a step's products need their whole size in it, which can give a false lack of growth. Growth can be very sensitive to those sizes: making one residue 7% smaller cut one cycle's a hundredfold, and giving fragments that differ only in H their own sizes, in place of one, moved some onsets by over 200 K, in several functionals alike. The model also assumes that H crowds only H, that bare metal atoms crowd only each other, that a co-reactant's own O, N, halogen, Si, B, Al or Zn species crowd only each other (but for O beside a halide or oxide precursor), and that all the rest crowd each other. In DFT's layers those groups do crowd each other. The assumption stands in for a real layer's defects and for reactions on top of it, so the groups' amounts can add up to more than a real face holds. One further run has a single group. Where a layer was calculated in two cells, and its lone fragment binds more strongly in the wider one than in the narrower, that gain is left out, as is any smaller repulsion."}, "checks_against_measurements": ["This model missed our pass mark against published processes (70% of each outcome right, and temperatures within 50 K, better than guessing their median and 75% in order). So did an earlier version, whose cases guided its changes. It ran at its own doses, on flat faces, and is fitted to no case, but wasn't built blind to any. Growth counted, self-limited or not, at any temperature that the paper tried, unless one foreign solid stayed favoured. The figures are rev-vdW-DF2's. Its new cases are too few for a pass. Of 6 processes that grew the metal, it grew it in 3, but all of those are just old cases with one more dose. In 6 that grew an oxide or a nitride, it grew no metal, but nothing else either. For 7 precursors, its temperatures of decomposition were a mean 219 K from the published ones (42% of the absolute temperature; +162 K with its sign), or 120 K (23%; +40 K) if their carbon can become graphite, against 85 K for guessing their median. Many of the published ones are only upper bounds, and one is disputed. On the old cases, which are no test of the changes, it grew the metal in 19 of the 24 that did (RPBE in 4, and rev-vdW-DF2 in 2 if every adsorbate crowds every other), and wrongly in 3 of the 11 that didn't. It was off by 78 K (16%; +58 K) in 18 lowest reported temperatures of growth, against 47 K for guessing, and by 267 K (50%; +255 K) in 8 of decomposition, or 126 K (24%; +37 K) with graphite, against 86 K. Temperatures outside 50 to 650 °C count as those ends, and without graphite 9 of the 15 precursors didn't decompose below 650 °C. Most of the processes that grew the metal burn the ligands of Ru, Rh or Ir, and none confirms the model's growth from a chloride, or of a silicide or an aluminide.", "The model also missed our pass mark on published processes for Co, Cu, Ni, Pt, W and four nitrides, with no silicide or aluminide among them. They were listed beforehand, but the model was then changed after runs on closely related cycles, and a few weren't calculated. In rev-vdW-DF2 it grew the metal in 13 of 15 that did (7 if every adsorbate crowds every other, and 4 in RPBE), though two of those were only a Cu precursor's own decomposition. The count stayed at 13 until more of nitrogen's steps were added, which made it 14, but that came after these results had been seen, so the gain is no test. It grew the metal in just 2 of 12 more that had been set aside as poorer tests. It grew a conducting nitride in 2 of 10 that did, and only from 450 °C. Of 28 that gave an oxide, another nitride or nothing, it wrongly grew the conductor in 11 (4 with that crowding), and nothing in 14. With O₂ or O₃ as the only co-reactant, all 12 processes of Co, Cu, Ni and W really gave oxides, but it gave the metal in 7. It was off by a mean 122 K (23% of the absolute temperature; +89 K with its sign) in 11 lowest reported temperatures of growth, most of all on the nitrides, against 79 K for guessing their median. In 11 temperatures of decomposition, many only bounds and none on Cu or Ni, it was off by 264 K (51%; +264 K), or 135 K (26%; +84 K) with graphite, against 66 K. Those figures count as 650 °C the 2 that didn't grow below that, and the 7 that didn't decompose (1 with graphite).", "Against the tabulated enthalpies of 26 whole reactions of 12 precursors (halides, carbonyls and RuO₄), for each molecule of precursor, the mean absolute error was 1.57 eV (47% of the mean size) in rev-vdW-DF2, 1.59 (47%) in r²SCAN+rVV10, 1.94 (57%) in optB88-vdW and 1.76 (52%) in RPBE. Every one was too far uphill in every method, so the methods' spread doesn't show this error. VASP repeated three of them in all but RPBE, and was a further 0.05 to 0.36 eV uphill (2% to 13% of the error). In rev-vdW-DF2, 93 differences between them of over 0.3 eV (5.1 on average) were 15% off, and 95% had the right sign. So rev-vdW-DF2 missed our pass mark (0.5 eV and 15%). For 3 that burn two precursors' ligands, the mean absolute error was 5.53 eV (8.9% of the mean size) in rev-vdW-DF2, 4.46 (7.1%) in r²SCAN+rVV10, 5.67 (9.1%) in optB88-vdW and 4.88 (7.8%) in RPBE. So rev-vdW-DF2 missed our pass mark (the same).", "Against 15 barriers of small molecules on Ru, Rh, Ir and NiAl, derived from measurements (three are those of functionals that match molecular beams, one of them RPBE), the mean absolute error was 0.41 eV (46% of the mean size) in rev-vdW-DF2, 0.50 (55%) in r²SCAN+rVV10, 0.35 (39%) in optB88-vdW and 0.16 (18%) in RPBE. On average rev-vdW-DF2 put the 7 from the gas 0.56 eV (77%) too low, the 5 splittings on the surface 0.29 eV (31%) too low and the 3 recombinations 0.28 eV (22%) too high. In rev-vdW-DF2, 29 differences between them of over 0.2 eV (0.87 on average) were 58% off, and 86% had the right sign. So rev-vdW-DF2 missed our pass mark (0.2 eV and 25%, with differences under 50% off and 85% right in sign). RPBE met it. Trends between faces are barely tested. No measured case had a halogen, a precursor or a large ligand, or was on Mo or a silicide.", "Against 9 binding energies of H, O and small molecules on Ru, Rh and Ir, derived from measurements, the mean absolute error was 0.33 eV (29% of the mean size) in rev-vdW-DF2, 0.49 (43%) in r²SCAN+rVV10, 0.33 (29%) in optB88-vdW and 0.29 (25%) in RPBE. In rev-vdW-DF2, all of them were too strong. RPBE's error is mostly that of NH₃ and two alkanes, which it binds too weakly or not at all. In rev-vdW-DF2, 7 differences between them of over 0.2 eV (0.61 on average) were 25% off, and 100% had the right sign. So rev-vdW-DF2 missed our pass mark (0.2 eV and 25%, with differences under 50% off and 85% right in sign). Trends between faces are barely tested. No measured case had a halogen, a precursor or a large ligand, or was on Mo or a compound."], "this_network": {"fragments": 65, "steps": {"with a saddle": 96, "with no saddle on their lowest proposed path": 2, "with an estimated top": 1, "dropped, since a fragment of theirs falls apart by itself": 1}, "layers": 13}, "how_steps_are_given": "Each functional's list is the reaction energy and the barrier (electronic, in eV), and log10 of the rate constant per second at 200, 300 and 400 °C. All are for the bare face, and count from reactants that lie apart, so crowding changes them. A rate is the constant times each reactant's coverage, and a landing's is for one site at its dose's pressure. The bonds and the prefactor are rev-vdW-DF2's, and the prefactor goes with the electronic barrier at 300 °C. The lists of fastest steps rank only scissions, chosen transfers and desorption, and not additions or most other reverse steps, which may be faster.", "cycle": {"simulation": "rev-vdW-DF2's at 475 °C", "outcome": "self-limited growth, with solid C favoured", "its mean cycle's balance for each Rh atom, to two figures, without traces but with side reactions, which an endless supply of gas can make huge": "Rh(hfac)(CO)2(g) + 570000 HCOOH(g) → Rh(s) + 570000 CO2(g) + 5500 CO(g) + 570000 H2(g) + 5500 H2O(g) + 6 HF(g)", "route": "One closed route along that cycle's net flows, for one unit of Rh. Others run beside it, so its net reaction needn't be the balance.", "net": {"reaction": "Rh(hfac)(CO)2(g) + 3 HCOOH(g) → Rh(s) + 10 CO(g) + 1/2 H2(g) + 6 HF(g)", "electronic energy, and free energy at 200, 300 and 400 °C with each gas at 1 bar, in eV": {"rev-vdW-DF2": [7.52, -2.49, -4.37, -6.24], "r²SCAN+rVV10": [8.53, -1.48, -3.36, -5.23], "optB88-vdW": [7.02, -2.99, -4.87, -6.74], "RPBE": [5.24, -4.77, -6.65, -8.52]}, "agreement": "The functionals agree on the sign at 300 °C, where they differ by up to 3.29 eV, or 68% of its mean size.", "by_other_methods": {"about": "Enthalpy at 298 K, partly from measurement. The gases and the solid's free atoms are in each method, in Gaussians, with rev-vdW-DF2's vibrations. The atoms condense by their elements' measured enthalpies of sublimation (CRC Handbook, 2000), and a compound forms from its elements in rev-vdW-DF2. It has no spin–orbit coupling, whose lowering of a heavy atom would put deposition further downhill. No rate or simulation uses it. Against the tabulated enthalpies of 12 reductions of gaseous halides and oxides by H₂, the mean absolute error was 0.46 eV (20% of the mean size) in ωB97M-V, 0.55 (23%) in ωB97M(2) and 0.35 (15%) in CCSD(T). So ωB97M-V missed our pass mark (0.5 eV and 15%). On the 26 reactions by which the slabs' methods were checked, the mean absolute error was 0.72 eV (21% of the mean size) in ωB97M-V, 0.85 (25%) in ωB97M(2) and 0.32 (9.4%) in CCSD(T). On the 3 that burn ligands, the mean absolute error was 1.68 eV (2.7% of the mean size) in ωB97M-V, 1.68 (2.7%) in ωB97M(2) and 0.32 (2.1%) in CCSD(T) (on the 1 that gave a value). No scored case had Rh or Ir.", "enthalpy_at_25_°C_eV": {"CCSD(T)": 2.4, "ωB97M-V": 3.02, "ωB97M(2)": 3.11}}}, "doses": [{"dose": "Rh(hfac)(CO)2", "sum": "Rh(hfac)(CO)2(g) → Rh(s) + CCF3* + 3 CO(g) + HF(g) + 2 CF* + O*", "steps": [{"step": "Rh(hfac)(CO)2(g) → Rh(hfac)(CO)2*", "rev-vdW-DF2": [-4.26, 0.0, 3.6, 3.6, 3.5], "r²SCAN+rVV10": [-5.2, 0.0, 3.6, 3.6, 3.5], "optB88-vdW": [-4.24, 0.0, 3.6, 3.6, 3.5], "RPBE": [-1.37, 0.0, 3.6, 3.6, 3.5]}, {"step": "Rh(hfac)(CO)2* → Rh(hfac)(CO)* + CO*", "rev-vdW-DF2": [-0.08, 0.22, 10.6, 11.0, 11.3], "r²SCAN+rVV10": [-0.05, 0.2, 10.8, 11.2, 11.5], "optB88-vdW": [-0.08, 0.21, 10.7, 11.1, 11.4], "RPBE": [-0.2, 0.19, 10.9, 11.3, 11.5], "bonds_at_the_saddle": "Rh–C 2.76 Å", "log10_prefactor": 12.9}, {"step": "Rh(hfac)(CO)* → Rh(hfac)* + CO*", "rev-vdW-DF2": [0.27, 0.46, 8.0, 8.9, 9.5], "r²SCAN+rVV10": [0.27, 0.43, 8.4, 9.2, 9.7], "optB88-vdW": [0.27, 0.45, 8.1, 8.9, 9.5], "RPBE": [0.26, 0.47, 7.9, 8.8, 9.4], "bonds_at_the_saddle": "Rh–C 2.78 Å", "log10_prefactor": 12.9}, {"step": "Rh(hfac)* → Rh* + hfac*", "rev-vdW-DF2": [-0.06, 0.33, 8.8, 9.4, 9.8], "r²SCAN+rVV10": [-0.02, 0.31, 9.0, 9.6, 10.0], "optB88-vdW": [-0.07, 0.32, 8.9, 9.5, 9.9], "RPBE": [-0.18, 0.39, 8.2, 8.9, 9.4], "bonds_at_the_saddle": "Rh–O 2.92 Å", "log10_prefactor": 12.3}, {"step": "hfac* → CF3C(O)CC(CF3)O* + H*", "rev-vdW-DF2": [-0.26, 0.57, 8.5, 9.4, 9.9], "r²SCAN+rVV10": [-0.37, 0.54, 8.9, 9.6, 10.2], "optB88-vdW": [-0.17, 0.68, 7.4, 8.4, 9.1], "RPBE": [-0.12, 0.66, 7.6, 8.6, 9.3], "bonds_at_the_saddle": "C–H 1.44 Å", "log10_prefactor": 14.4}, {"step": "CF3C(O)CC(CF3)O* → CF2C(O)CC(CF3)O* + F*", "rev-vdW-DF2": [0.01, 0.98, 2.8, 4.6, 5.9], "r²SCAN+rVV10": [-0.07, 1.01, 2.5, 4.4, 5.7], "optB88-vdW": [-0.03, 0.95, 3.2, 4.9, 6.1], "RPBE": [0.15, 1.14, 1.1, 3.2, 4.7], "bonds_at_the_saddle": "C–F 1.89 Å", "log10_prefactor": 13.3}, {"step": "CF2C(O)CC(CF3)O* → CF3C(O)CC(CF)O* + F*", "rev-vdW-DF2": [-0.7, 0.52, 7.9, 8.9, 9.6], "r²SCAN+rVV10": [-0.8, 0.59, 7.2, 8.3, 9.0], "optB88-vdW": [-0.77, 0.44, 8.8, 9.6, 10.2], "RPBE": [-0.77, 0.41, 9.1, 9.9, 10.4], "bonds_at_the_saddle": "C–F 1.91 Å", "log10_prefactor": 13.5}, {"step": "CF3C(O)CC(CF)O* → CF3C(O)CCO* + CF*", "rev-vdW-DF2": [-0.49, 0.87, 4.9, 6.5, 7.6], "r²SCAN+rVV10": [-0.55, 0.91, 4.5, 6.2, 7.3], "optB88-vdW": [-0.39, 0.88, 4.8, 6.4, 7.5], "RPBE": [-0.45, 0.86, 5.0, 6.6, 7.7], "bonds_at_the_saddle": "C–C 2.18 Å", "log10_prefactor": 14.1}, {"step": "CF3C(O)CCO* → CC(CF3)O* + CO*", "rev-vdW-DF2": [-0.71, 0.54, 7.8, 8.7, 9.4], "r²SCAN+rVV10": [-0.74, 0.53, 7.8, 8.8, 9.4], "optB88-vdW": [-0.69, 0.53, 7.8, 8.8, 9.4], "RPBE": [-0.97, 0.52, 7.9, 8.9, 9.5], "bonds_at_the_saddle": "C–C 1.95 Å", "log10_prefactor": 13.5}, {"step": "CC(CF3)O* → CF3CO* + C*", "rev-vdW-DF2": [-1.2, 0.73, 5.5, 6.8, 7.7], "r²SCAN+rVV10": [-1.4, 0.72, 5.6, 6.9, 7.8], "optB88-vdW": [-1.12, 0.79, 4.9, 6.3, 7.3], "RPBE": [-0.96, 0.8, 4.7, 6.2, 7.2], "bonds_at_the_saddle": "C–C 1.85 Å", "log10_prefactor": 13.2}, {"step": "CF3CO* → CCF3* + O*", "rev-vdW-DF2": [-0.23, 1.03, 2.4, 4.3, 5.6], "r²SCAN+rVV10": [-0.32, 1.11, 1.6, 3.6, 5.0], "optB88-vdW": [-0.18, 1.01, 2.6, 4.5, 5.8], "RPBE": [-0.13, 1.02, 2.5, 4.4, 5.7], "bonds_at_the_saddle": "O–C 2.08 Å", "log10_prefactor": 13.3}, {"step": "CO* → CO(g)", "times": "3", "rev-vdW-DF2": [2.12, 2.12, -6.1, -2.3, 0.3], "r²SCAN+rVV10": [2.33, 2.33, -8.4, -4.2, -1.3], "optB88-vdW": [2.06, 2.06, -5.5, -1.8, 0.7], "RPBE": [1.66, 1.66, -1.3, 1.7, 3.7], "log10_prefactor": 16.3}, {"step": "C* + F* → CF*", "rev-vdW-DF2": [0.42, 1.39, -1.5, 1.0, 2.9], "r²SCAN+rVV10": [0.61, 1.61, -3.8, -0.9, 1.2], "optB88-vdW": [0.43, 1.4, -1.6, 1.0, 2.8], "RPBE": [0.3, 1.3, -0.6, 1.8, 3.5], "bonds_at_the_saddle": "C–F 1.83 Å", "log10_prefactor": 13.3}, {"step": "F* + H* → HF*", "rev-vdW-DF2": [0.45, 0.83, 5.1, 6.6, 7.6], "r²SCAN+rVV10": [0.67, 0.98, 3.6, 5.3, 6.5], "optB88-vdW": [0.47, 0.88, 4.6, 6.1, 7.2], "RPBE": [0.19, 0.82, 5.3, 6.7, 7.7], "bonds_at_the_saddle": "F–H 1.27 Å", "log10_prefactor": 13.9}, {"step": "HF* → HF(g)", "rev-vdW-DF2": [0.21, 0.21, 11.4, 11.7, 11.8], "r²SCAN+rVV10": [0.3, 0.3, 10.5, 10.9, 11.2], "optB88-vdW": [0.23, 0.23, 11.2, 11.5, 11.7], "RPBE": [0.03, 0.03, 13.0, 13.1, 13.1], "log10_prefactor": 13.5}, {"step": "Rh* → Rh(s)", "reaction_energy_eV": {"rev-vdW-DF2": -0.83, "r²SCAN+rVV10": -0.84, "optB88-vdW": -0.76, "RPBE": -0.67}}]}, {"dose": "HCOOH", "sum": "CCF3* + 3 HCOOH(g) + 2 CF* + O* → 7 CO(g) + 1/2 H2(g) + 5 HF(g)", "steps": [{"step": "CCF3* → CCF2* + F*", "rev-vdW-DF2": [0.08, 0.97, 3.1, 4.9, 6.2], "r²SCAN+rVV10": [-0.01, 1.03, 2.5, 4.4, 5.7], "optB88-vdW": [0.05, 0.93, 3.5, 5.2, 6.4], "RPBE": [0.22, 1.07, 2.1, 4.0, 5.4], "bonds_at_the_saddle": "C–F 2.13 Å", "log10_prefactor": 13.4}, {"step": "CCF2* → CF2* + C*", "rev-vdW-DF2": [-0.6, 0.99, 3.3, 5.1, 6.3], "r²SCAN+rVV10": [-0.73, 0.99, 3.3, 5.0, 6.3], "optB88-vdW": [-0.56, 1.0, 3.2, 5.0, 6.2], "RPBE": [-0.51, 0.96, 3.6, 5.3, 6.5], "bonds_at_the_saddle": "C–C 2.00 Å", "log10_prefactor": 13.7}, {"step": "HCOOH(g) → HCOOH*", "times": "3", "rev-vdW-DF2": [-0.79, 0.0, 5.1, 5.0, 5.0], "r²SCAN+rVV10": [-0.98, 0.0, 5.1, 5.0, 5.0], "optB88-vdW": [-0.82, 0.0, 5.1, 5.0, 5.0], "RPBE": [-0.17, 0.0, 3.3, 3.2, 3.1]}, {"step": "HCOOH* → HCO* + OH*", "times": "3", "rev-vdW-DF2": [-0.73, 0.28, 8.7, 9.2, 9.5], "r²SCAN+rVV10": [-0.97, 0.15, 10.2, 10.4, 10.5], "optB88-vdW": [-0.7, 0.3, 8.6, 9.1, 9.4], "RPBE": [-0.29, 0.67, 4.6, 5.8, 6.6], "bonds_at_the_saddle": "C–O 1.61 Å", "log10_prefactor": 11.7}, {"step": "CF2* → CF* + F*", "rev-vdW-DF2": [-0.89, 0.31, 9.6, 10.1, 10.5], "r²SCAN+rVV10": [-1.04, 0.27, 10.1, 10.5, 10.9], "optB88-vdW": [-0.86, 0.3, 9.8, 10.3, 10.6], "RPBE": [-0.77, 0.42, 8.5, 9.2, 9.7], "bonds_at_the_saddle": "F–C 1.73 Å", "log10_prefactor": 12.9}, {"step": "HCO* → CO* + H*", "times": "3", "rev-vdW-DF2": [-0.65, 0.51, 9.2, 10.0, 10.6], "r²SCAN+rVV10": [-0.66, 0.45, 9.8, 10.5, 11.0], "optB88-vdW": [-0.65, 0.56, 8.7, 9.6, 10.2], "RPBE": [-0.87, 0.5, 9.4, 10.1, 10.7], "bonds_at_the_saddle": "C–H 1.43 Å", "log10_prefactor": 14.5}, {"step": "CF* → C* + F*", "times": "3", "rev-vdW-DF2": [-0.42, 0.97, 3.3, 5.1, 6.3], "r²SCAN+rVV10": [-0.61, 0.99, 3.1, 4.9, 6.2], "optB88-vdW": [-0.43, 0.96, 3.4, 5.2, 6.4], "RPBE": [-0.3, 1.0, 3.0, 4.8, 6.1], "bonds_at_the_saddle": "C–F 1.83 Å", "log10_prefactor": 13.7}, {"step": "OH* → H* + O*", "times": "3", "rev-vdW-DF2": [0.03, 0.86, 5.6, 6.9, 7.8], "r²SCAN+rVV10": [-0.03, 0.95, 4.7, 6.1, 7.2], "optB88-vdW": [0.06, 0.92, 5.0, 6.4, 7.4], "RPBE": [0.17, 0.95, 4.6, 6.1, 7.1], "bonds_at_the_saddle": "O–H 1.44 Å", "log10_prefactor": 14.5}, {"step": "C* + O* → CO*", "times": "4", "rev-vdW-DF2": [-0.24, 1.76, -6.1, -2.8, -0.5], "r²SCAN+rVV10": [-0.05, 1.95, -8.1, -4.5, -2.0], "optB88-vdW": [-0.37, 1.76, -6.1, -2.8, -0.5], "RPBE": [-0.64, 1.67, -5.1, -2.0, 0.2], "bonds_at_the_saddle": "C–O 1.87 Å", "log10_prefactor": 12.6}, {"step": "CO* → CO(g)", "times": "7", "values": "as above"}, {"step": "F* + H* → HF*", "times": "5", "values": "as above"}, {"step": "HF* → HF(g)", "times": "5", "values": "as above"}, {"step": "2 H* → H2*, with no saddle by assumption", "times": "1/2", "note": "Many starts of H2* fell apart as they relaxed on the learned potential PET-MAD, so the simulation lets it split and rejoin with no saddle, beside any path that has one. DFT didn't test that.", "reaction_energy_eV": {"rev-vdW-DF2": 0.99, "r²SCAN+rVV10": 1.2, "optB88-vdW": 0.89, "RPBE": 0.8}}, {"step": "H2* → H2(g)", "times": "1/2", "rev-vdW-DF2": [0.05, 0.05, 11.3, 11.2, 11.2], "r²SCAN+rVV10": [0.08, 0.08, 11.0, 11.0, 11.0], "optB88-vdW": [0.07, 0.07, 11.1, 11.1, 11.1], "RPBE": [-0.05, 0.0, 12.4, 12.1, 11.9], "log10_prefactor": 11.7}]}]}, "competing_reactions": {"fastest_steps_of_each_reactant_and_ligand": {"Rh(hfac)(CO)2*": [{"step": "Rh(hfac)(CO)2* → Rh(hfac)(CO)* + CO*", "values": "as above"}, {"step": "Rh(hfac)(CO)2* → Rh(CO)2* + hfac*", "rev-vdW-DF2": [0.1, 0.91, 3.9, 5.5, 6.7], "r²SCAN+rVV10": [0.18, 0.93, 3.6, 5.3, 6.5], "optB88-vdW": [0.1, 0.9, 3.9, 5.5, 6.7], "RPBE": [-0.17, 0.87, 4.2, 5.8, 7.0], "bonds_at_the_saddle": "Rh–O 2.82 Å", "log10_prefactor": 13.5}, {"step": "Rh(hfac)(CO)2* → Rh(CF3C(O)CC(CF3)O)(CO)2* + H*", "rev-vdW-DF2": [0.31, 1.14, 2.6, 4.5, 5.8], "r²SCAN+rVV10": [0.29, 1.2, 2.0, 4.0, 5.4], "optB88-vdW": [0.4, 1.23, 1.7, 3.7, 5.2], "RPBE": [0.28, 1.21, 1.8, 3.9, 5.3], "bonds_at_the_saddle": "C–H 1.62 Å", "log10_prefactor": 14.5}, {"step": "Rh(hfac)(CO)2* → Rh(hfac)(CO)2(g)", "rev-vdW-DF2": [4.26, 4.26, -25.9, -18.0, -12.5], "r²SCAN+rVV10": [5.2, 5.2, -36.0, -26.3, -19.5], "optB88-vdW": [4.24, 4.24, -25.7, -17.8, -12.3], "RPBE": [1.37, 1.37, 4.9, 7.4, 9.2], "log10_prefactor": 19.4}], "HCOOH*": [{"step": "hfac* + HCOOH* → Hhfac* + HCOO*", "rev-vdW-DF2": [-0.69, 0.0, 13.0, 13.1, 13.1], "r²SCAN+rVV10": [-0.77, 0.0, 13.0, 13.1, 13.1], "optB88-vdW": [-0.69, 0.0, 13.0, 13.1, 13.1], "RPBE": [-0.48, 0.13, 11.1, 11.2, 11.3], "bonds_at_the_saddle": "O–H 1.22 Å, O–H 1.20 Å", "log10_prefactor": 13.1}, {"step": "HCOOH* → HCOO* + H*", "rev-vdW-DF2": [-0.68, 0.4, 10.5, 11.0, 11.3], "r²SCAN+rVV10": [-0.82, 0.41, 10.4, 10.9, 11.2], "optB88-vdW": [-0.69, 0.41, 10.5, 10.9, 11.2], "RPBE": [-0.5, 0.46, 9.8, 10.4, 10.8], "bonds_at_the_saddle": "O–H 1.48 Å", "log10_prefactor": 14.5}, {"step": "HCOOH* → COOH* + H*", "rev-vdW-DF2": [-0.78, 0.22, 10.2, 10.4, 10.6], "r²SCAN+rVV10": [-1.0, 0.07, 11.8, 11.7, 11.7], "optB88-vdW": [-0.67, 0.32, 9.2, 9.6, 9.9], "RPBE": [-0.4, 0.56, 6.6, 7.4, 8.0], "bonds_at_the_saddle": "C–H 1.32 Å", "log10_prefactor": 12.4}, {"step": "HCOOH* → HCOOH(g)", "rev-vdW-DF2": [0.79, 0.79, 8.2, 9.5, 10.4], "r²SCAN+rVV10": [0.98, 0.98, 6.1, 7.8, 9.0], "optB88-vdW": [0.82, 0.82, 7.8, 9.2, 10.1], "RPBE": [0.17, 0.17, 13.0, 13.1, 13.1], "log10_prefactor": 16.4}], "CO*": [{"step": "CO* → CO(g)", "values": "as above"}, {"step": "CO* → C* + O*", "rev-vdW-DF2": [0.24, 2.0, -8.6, -5.0, -2.5], "r²SCAN+rVV10": [0.05, 2.01, -8.7, -5.1, -2.5], "optB88-vdW": [0.37, 2.13, -10.0, -6.1, -3.4], "RPBE": [0.64, 2.31, -11.9, -7.7, -4.8], "bonds_at_the_saddle": "C–O 1.87 Å", "log10_prefactor": 12.6}], "hfac*": [{"step": "hfac* + HCOOH* → Hhfac* + HCOO*", "values": "as above"}, {"step": "hfac* → CF3C(O)CC(CF3)O* + H*", "values": "as above"}, {"step": "hfac* → CHC(CF3)O* + CF3CO*", "rev-vdW-DF2": [-0.51, 0.6, 7.1, 8.2, 8.9], "r²SCAN+rVV10": [-0.62, 0.58, 7.3, 8.4, 9.1], "optB88-vdW": [-0.46, 0.64, 6.7, 7.9, 8.7], "RPBE": [-0.5, 0.63, 6.8, 7.9, 8.8], "bonds_at_the_saddle": "C–C 1.90 Å", "log10_prefactor": 13.5}]}, "the_precursor_alone": {"about": "One dose and purge of the precursor on the clean face at 400 °C, in rev-vdW-DF2's simulation.", "gases_given_off_less_taken_up_per_nm2": {"CO(g)": 5.4, "Rh(hfac)(CO)2(g)": -2.6, "HF(g)": 2.6, "CO2(g)": 2.3, "CF3CHO(g)": 0.047, "H2(g)": 0.011}, "left_on_each_nm2": {"CF*": 5.8, "CCF3*": 2.0, "CF3CO*": 0.42, "F*": 0.12}, "one_of_its_routes": "Rh(hfac)(CO)2(g) → Rh(s) + CCF3* + CO2(g) + 2 CO(g) + HF(g) + 2 CF*", "steps": [{"step": "Rh(hfac)(CO)2(g) → Rh(hfac)(CO)2*", "values": "as above"}, {"step": "Rh(hfac)(CO)2* → Rh(hfac)(CO)* + CO*", "values": "as above"}, {"step": "Rh(hfac)(CO)* → Rh(hfac)* + CO*", "values": "as above"}, {"step": "Rh(hfac)* → Rh* + hfac*", "values": "as above"}, {"step": "hfac* → CF3C(O)CC(CF3)O* + H*", "values": "as above"}, {"step": "CF3C(O)CC(CF3)O* → CF2C(O)CC(CF3)O* + F*", "values": "as above"}, {"step": "CF2C(O)CC(CF3)O* → CF3C(O)CC(CF)O* + F*", "values": "as above"}, {"step": "CF3C(O)CC(CF)O* → CF3C(O)CCO* + CF*", "values": "as above"}, {"step": "CF3C(O)CCO* → CC(CF3)O* + CO*", "values": "as above"}, {"step": "CC(CF3)O* → CF3CO* + C*", "values": "as above"}, {"step": "CF3CO* → CCF3* + O*", "values": "as above"}, {"step": "CO* + O* → CO2*", "rev-vdW-DF2": [0.68, 0.94, 2.1, 3.9, 5.1], "r²SCAN+rVV10": [0.67, 1.07, 0.8, 2.8, 4.1], "optB88-vdW": [0.71, 0.95, 2.0, 3.8, 5.0], "RPBE": [0.76, 0.96, 2.0, 3.7, 5.0], "bonds_at_the_saddle": "O–C 1.75 Å", "log10_prefactor": 12.1}, {"step": "CO2* → CO2(g)", "rev-vdW-DF2": [0.43, 0.43, 11.8, 12.6, 13.1], "r²SCAN+rVV10": [0.75, 0.75, 8.4, 9.8, 10.7], "optB88-vdW": [0.4, 0.4, 12.2, 12.9, 13.1], "RPBE": [-0.47, 0.0, 13.0, 13.1, 13.1], "log10_prefactor": 16.4}, {"step": "CO* → CO(g)", "times": "2", "values": "as above"}, {"step": "C* + F* → CF*", "values": "as above"}, {"step": "F* + H* → HF*", "values": "as above"}, {"step": "HF* → HF(g)", "values": "as above"}, {"step": "Rh* → Rh(s)", "values": "as above"}]}, "by_thermodynamics": {"about": "Each reactant's most favourable overall reaction by itself or with the film, whatever its rate, among the calculated solids and this network's gases, by rev-vdW-DF2's free energy at 300 °C.", "Rh(hfac)(CO)2": {"reaction": "2/3 Rh(s) + Rh(hfac)(CO)2(g) → 5/3 RhF3(s) + 5 C(s) + 2 CO2(g) + HF(g)", "electronic energy, and free energy at 200, 300 and 400 °C with each gas at 1 bar, in eV": {"rev-vdW-DF2": [-2.34, -3.23, -3.4, -3.56], "r²SCAN+rVV10": [-3.15, -4.04, -4.2, -4.36], "optB88-vdW": [-2.96, -3.85, -4.02, -4.18], "RPBE": [-0.99, -1.88, -2.05, -2.21]}, "agreement": "The functionals agree on the sign at 300 °C, where they differ by up to 2.15 eV, or 63% of its mean size."}, "HCOOH": {"reaction": "HCOOH(g) → 3/4 CO2(g) + 1/4 CH4(g) + 1/2 H2O(g)", "electronic energy, and free energy at 200, 300 and 400 °C with each gas at 1 bar, in eV": {"rev-vdW-DF2": [-0.48, -0.78, -0.84, -0.9], "r²SCAN+rVV10": [-0.51, -0.81, -0.87, -0.93], "optB88-vdW": [-0.5, -0.8, -0.86, -0.92], "RPBE": [-0.62, -0.92, -0.98, -1.04]}, "agreement": "The functionals agree on the sign at 300 °C, where they differ by up to 0.14 eV, or 16% of its mean size."}}, "decomposition_in_the_gas": {"method": "Single points in Gaussian bases in our DFT code, on PBE0-D3(BJ) structures, for the single steps that a search with the learned potential OrbMol-v2 found likeliest. Saddles have transition-state theory's rates, and bonds that break without one a ceiling, from rejoining at every collision. The rates are for 10 Pa of the vapour in 100 Pa of N2, and are forward ones alone, so less is lost where the products rejoin. Surfaces, chains and routes of several steps aren't counted, and can be far faster. Against 5 measured rates of silanes' and aluminium alkyls' eliminations at high pressure, the rates were off by a mean factor of 18.1 in ωB97M-V, 19.8 in PBE0-D3(BJ) and 86.0 in r²SCAN-D4. As free-energy barriers, in ωB97M-V, 8 differences between them of over 0.2 eV (0.68 on average) were 29% off, and 100% had the right sign. So ωB97M-V missed our pass mark (tenfold, with differences under 50% off and 85% right in sign). No transition metal's rate was checked, nor the slowing at low pressure. These rates aren't in the simulation.", "Rh(hfac)(CO)2": {"fastest_at_400_°C": "Rh(hfac)(CO)2 → Rh(hfac)(CO) + CO", "log10 of a ceiling on the calculated channels' forward rate per second at 200, 300 and 400 °C": {"ωB97M-V": [-3.6, 0.2, 2.9], "PBE0-D3(BJ)": [-6.6, -2.2, 0.8], "r²SCAN-D4": [-8.3, -3.6, -0.4], "ωB97M(2)": [-6.4, -2.1, 1.0], "CCSD(T)": [-5.9, -1.6, 1.3]}}, "HCOOH": {"fastest_at_400_°C": "HCOOH → H2O + CO", "log10 of the calculated channels' forward rate per second at 200, 300 and 400 °C": {"ωB97M-V": [-18.4, -13.1, -9.4], "PBE0-D3(BJ)": [-18.0, -12.8, -9.1], "r²SCAN-D4": [-16.7, -11.7, -8.2], "ωB97M(2)": [-18.3, -13.0, -9.3], "CCSD(T)": [-18.4, -13.1, -9.3]}}}}, "simulated_growth": {"about": "Simulated every 25 °C. Growth is the metal's atoms a nm² in the last cycle, and counts from 0.15. It's unlimited, as in chemical vapour deposition, if it's over 30 or if a dose of the precursor by itself still deposits over a quarter as much after 200 to 1,900 s of it, on the shared steps, which lack any traps or routes that this cycle's add. That deposit may then still be changing, by tenfold or more. What one reactant deposits otherwise is named at about that share, and etching is a net loss of the metal. Such rates assume an endless supply of gas. Self-limited growth needn't be saturated, since the cycle may clear the residues that stop a reactant by itself. A window is where growth is self-limited, the metal's share of the deposit is within 9 at.% of the film's, the precursor doesn't go on depositing with its residues, and no foreign solid is named. One is named only if it's favoured at the end of every dose (in unlimited growth, of the precursor's), among the elements and the incomplete set of compounds, nearly all binary, that were calculated. The face also has to hold over one atom a nm² of each of its foreign elements, even if only in whole ligands, so a solid may be favoured within a window too. Of several, the one that gains most for each of its atoms is named, though another may be more stable. Where the cycles swing, and no solid passes that test in all of them, one that passes it in over half of them is named. All four functionals put every checked deposition from a halide, a carbonyl or RuO4 too far uphill, by about half of its enthalpy's mean size, so a lack of growth, or etching, may be false even where they agree.", "doubt": "The precursor's carbon has no sink in the model's main runs, so any that stays shuts the face, and limits the growth by assumption. A lack of deposition by the precursor alone, or a window's upper end, is therefore no sign that it's stable. In the other limit, if its carbon can also become graphite with no barrier, which may be too easy, the precursor alone still stops up to 650 °C in rev-vdW-DF2. Other residues, or fragments that don't reach bare C, can still shut the face, so that is no sign of stability either. At 500 °C in r²SCAN+rVV10; 300, 400 and 475 °C in optB88-vdW the cycles don't settle, but swing, and their mean is given. Such swings need the model's uniform layer, and may not be real.", "rev-vdW-DF2": {"outcomes": {"50 to 450 °C": "no growth of Rh, with solid C favoured", "475 °C": "self-limited growth, with solid C favoured", "500 to 650 °C": "self-limited growth"}, "°C": [100, 150, 200, 250, 300, 350, 400], "Rh in a cycle": [0, 0, 0, 0, 0.058, 0, 0], "Rh from the precursor alone, with no sink for its carbon": [0, 0, 0, 0, 0, 0, 0], "Rh from the precursor alone, if its residues can form solids, and its carbon graphite, with no barrier": [0, 0, 0, 0, 0, 0, 0], "where_the_layer_swings_from_cycle_to_cycle_so_that_the_last_ones'_mean_is_given": "425 to 475 °C", "C left in broken ligands by its first dose": [7.7, 7.6, 8.8, 9.3, 9.8, 10, 11], "at_400_°C_where_the_cycles_give_no_growth": {"left_on_each_nm2": {"CF*": 7.7, "CCF3*": 1.5, "O*": 0.23}}}, "r²SCAN+rVV10": {"outcomes": {"50 to 300 °C": "no growth of Rh, with solid C favoured", "325 to 475 °C": "self-limited growth, with solid C favoured", "500 to 650 °C": "self-limited growth"}, "°C": [100, 150, 200, 250, 300, 350, 400], "Rh in a cycle": [0, 0.057, 0, 0, 0.066, 0.53, 1.8], "Rh from the precursor alone, with no sink for its carbon": [0, 0.014, 0, 0, 0, 0, 0], "Rh from the precursor alone, if its residues can form solids, and its carbon graphite, with no barrier": [0, 0.011, 0, 0, 0, 0, 0], "still_changing_in_the_last_cycle": "150 to 175 °C", "earlier_cycles_that_did_grow_where_the_last_doesn't,_if_ten_or_more": {"175 °C": 16}, "where_the_layer_swings_from_cycle_to_cycle_so_that_the_last_ones'_mean_is_given": "450 to 500 °C", "C left in broken ligands by its first dose": [8.3, 7.8, 8.0, 9.7, 9.6, 9.8, 10], "at_300_°C_where_the_cycles_give_no_growth": {"left_on_each_nm2": {"C*": 9.8, "O*": 2.2, "CF*": 0.51}, "most_limiting_step": "C* + O* → CO*, in the dose and purge of HCOOH. Its barrier on the bare face is 1.95 eV. Made ten times faster both ways, it raises the growth a few cycles later from 0.066 to 0.29, the most of 37 tried that pile up no residue. Over the last 20 of 200 more cycles the mean growth is 0.29 with that haste, and 0.066 without."}}, "optB88-vdW": {"outcomes": {"50 to 400 °C": "no growth of Rh, with solid C favoured", "425 to 450 °C": "self-limited growth, with solid C favoured", "475 to 650 °C": "self-limited growth"}, "°C": [100, 150, 200, 250, 300, 350, 400], "Rh in a cycle": [0, 0, 0, 0, 0.12, 0, 0.073], "Rh from the precursor alone, with no sink for its carbon": [0, 0, 0, 0, 0, 0, 0], "Rh from the precursor alone, if its residues can form solids, and its carbon graphite, with no barrier": [0, 0, 0, 0, 0, 0, 0], "where_the_layer_swings_from_cycle_to_cycle_so_that_the_last_ones'_mean_is_given": "300 and 400 to 475 °C", "C left in broken ligands by its first dose": [8.2, 8.4, 9.2, 9.5, 10, 10, 10], "at_400_°C_where_the_cycles_give_no_growth": {"left_on_each_nm2": {"CF*": 8.1, "CCF3*": 1.0, "O*": 0.54, "C*": 0.1}}}, "RPBE": {"outcomes": {"50 to 75 °C": "no growth of Rh", "100 to 450 °C": "no growth of Rh, with solid C favoured", "475 to 650 °C": "self-limited growth"}, "°C": [100, 150, 200, 250, 300, 350, 400], "Rh in a cycle": [0, 0, 0, 0, 0, 0, 0], "Rh from the precursor alone, with no sink for its carbon": [0.0099, 0, 0, 0, 0, 0, 0], "Rh from the precursor alone, if its residues can form solids, and its carbon graphite, with no barrier": [0.01, 0, 0, 0, 0, 0, 0], "still_changing_in_the_last_cycle": "400 °C", "where_the_layer_swings_from_cycle_to_cycle_so_that_the_last_ones'_mean_is_given": "375 °C", "C left in broken ligands by its first dose": [5.7, 4.7, 10, 9.9, 7.4, 6.4, 5.5], "at_400_°C_where_the_cycles_give_no_growth": {"left_on_each_nm2": {"C*": 6.9}}}, "rev-vdW-DF2, if every adsorbate crowds every other": {"50 to 300 °C": "no growth of Rh, with solid C favoured", "325 to 350 °C": "self-limited growth, with solid C favoured", "375 to 475 °C": "no growth of Rh, with solid C favoured", "500 to 600 °C": "self-limited growth, with solid C favoured", "625 to 650 °C": "self-limited growth"}}, "one_simulated_cycle": {"about": "The mean of the last 38 of the 100 cycles, which swing, of rev-vdW-DF2's simulation at 475 °C, on each nm². Only the largest amounts are given.", "doses": [{"dose": "Rh(hfac)(CO)2", "gases_given_off_less_taken_up": {"CO(g)": 1.1, "Rh(hfac)(CO)2(g)": -0.56, "HF(g)": 0.56, "CO2(g)": 0.5}, "left_after_its_purge": {"CF*": 9.0, "CCF3*": 0.74, "O*": 0.37}}, {"dose": "HCOOH", "gases_given_off_less_taken_up": {"HCOOH(g)": -320000, "H2(g)": 320000, "CO2(g)": 320000, "CO(g)": 3100, "H2O(g)": 3100, "HF(g)": 2.8}, "left_after_its_purge": {"CF*": 7.1, "CCF3*": 0.43, "O*": 0.28, "C*": 0.2}}]}, "simulated_window_up_to_400_°C": {"rev-vdW-DF2": "none", "r²SCAN+rVV10": "none", "optB88-vdW": "none", "RPBE": "none", "agreement": "No functional has one.", "rev-vdW-DF2, if every adsorbate crowds every other": "none", "self-limited growth, without the window's other conditions": {"rev-vdW-DF2": "none", "r²SCAN+rVV10": "325 to 400 °C", "optB88-vdW": "none", "RPBE": "none"}}}